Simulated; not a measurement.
{"formula": "CsPuVCl6", "space_group": "P312", "property": "effective masses", "method": {"name": "r²SCAN+U+rVV10 without spin–orbit coupling or phonons, as the bare bands' conductivity masses, averaged over each edge's carriers at 300 K", "program": "The DFT code and BoltzTraP2 26.3.1"}, "notes": ["A carrier's mass is the harmonic mean over directions.", "The distance to the next band is the least at one k-point, among the states within 0.1 eV of the edge.", "The masses are averaged over magnetic domains.", "A density-of-states mass is that of one band with both spins which would hold as many carriers.", "The moments are held in their order, which a real crystal may have lost at 300 K. Another order, even of nearly the same energy, can halve or double a heavy mass.", "Values are capped at 50 mₑ. A heavier mass is only rough, and the interpolation's noise can make it far too light.", "These masses can depend strongly on the U, and with the same U two codes differed by a quarter in one of our tests. Real carriers in such a crystal may hop as small polarons, which are left out.", "In reality an actinide's 5f bands are much changed by spin–orbit coupling and by correlation, which are left out, so the figures for any edge that is made of them are only a rough guide.", "The remaining notes are on the crystal's structure and ground state.", "A partly filled 5f shell has several states in r²SCAN, and a calculation can end in one that is up to 0.1 eV per atom above the lowest, with another gap and another ranking of the magnetic orders.", "r²SCAN puts the filled 5f levels of plutonium too high and the empty ones too low, so the real gap may be much wider than r²SCAN's, as it was by 1.5 to 2 eV in our tests of three dioxides.", "r²SCAN+U+rVV10 can choose the wrong magnetic order, or give one to a crystal that really has none."], "caution": "Some of these results are doubtful; see the notes after them.", "structure": {"cell": {"a": 6.723, "c": 7.773}, "sites": [["Cs", "1a", 0, 0, 0], ["Pu", "1d", "1/3", "2/3", 0.5], ["V", "1f", "2/3", "1/3", 0.5], ["Cl", "6l", 0.3741, 0.025, 0.3098]], "relaxed_in": "r²SCAN+U+rVV10 (U = 1 eV on V)", "starting_structure": "a calculated one from the Alexandria database"}, "values": {"electron_mass_mₑ": "over 50", "electron_masses_by_direction_mₑ": {"in the ab plane": "over 50", "along c": "over 50"}, "electron_density_of_states_mass_mₑ": 13, "effective_density_of_conduction_states_at_300_K_per_cm3": 1.2e+21, "conduction_bottom_at": "M", "distance_to_the_next_conduction_band_of_its_spin_eV": 0.01, "distance_to_the_conduction_bottom_of_the_other_spin_eV": 1.62, "hole_mass_mₑ": "over 50", "hole_masses_by_direction_mₑ": {"in the ab plane": "over 50", "along c": "over 50"}, "hole_density_of_states_mass_mₑ": 22, "effective_density_of_valence_states_at_300_K_per_cm3": 2.6e+21, "valence_top_at": "M", "distance_to_the_next_valence_band_of_its_spin_eV": 0.17, "distance_to_the_valence_top_of_the_other_spin_eV": 0.18}, "ground_state": {"method": "r²SCAN+U+rVV10", "program": "dft", "energy_above_hull_meV_per_atom": 80, "magnetic_order": "ferrimagnetic", "kind_of_order_is_decided_in_this_method": false}, "notes_on_the_results": {"notes": ["Electrons, whose edge lies at M: 53 mₑ in the ab plane and 610 along c, with a harmonic mean of 77. Their density-of-states mass, that of one band with both spins which would hold as many carriers as all their valleys do, is 13.4 mₑ. At the edge's own wavevector, the next band of its spin lies 0.08 eV higher. Among the states within 0.1 eV of the edge, that vertical distance falls to about 0.01 eV. The other spin's edge lies about 1.62 eV higher.", "Holes, whose edge lies at M: 520 mₑ in the ab plane and 6600 along c, with a harmonic mean of 750. Their density-of-states mass, that of one band with both spins which would hold as many carriers as all their valleys do, is 21.8 mₑ. At the edge's own wavevector, the next band of its spin lies 0.22 eV lower. Among the states within 0.1 eV of the edge, that vertical distance falls to about 0.17 eV. The other spin's edge lies about 0.18 eV lower.", "HSE06 puts the valence top in the other spin, so the holes' masses may differ from these.", "The gap of these bands, 1.09 eV, is well under HSE06's, 2.83, so their edges may be other states than the real ones, or have other shapes.", "The remaining notes are on the crystal's structure and ground state.", "The ground state's moments on plutonium are the spins alone, without the orbital moments that spin–orbit coupling brings. The real moments on plutonium, and their order, may be quite different, or they may vanish.", "A distortion to a lower symmetry strains the crystal by up to 0.5% and shifts atoms by up to 0.03 Å, which is averaged out in the structure that is given."], "on_the_method": {"known_error": "We have no test on magnets or on bands as narrow as its electrons' and holes', whose masses depend strongly on the functional and the U, and whose real carriers often hop as small polarons."}}, "run_times": {"this_property": ["r²SCAN+U+rVV10 single point with band energies, 4 runs (9 atoms, 144 k-points, spin-polarised): from 1.8 min (bands at 55 k-points) to 3.8 min (bands at 320 k-points) on 16 vCPUs (Intel Xeon), summing to 10 min.", "BoltzTraP2, band interpolation and Boltzmann transport (9 atoms, 8 bands, 55 irreducible k-points): 3 s on 4 vCPUs (AMD EPYC).", "Together these used 2.7 vCPU-hours."]}}